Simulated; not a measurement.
{"formula": "Pt2AuIn2", "space_group": "P4/mbm", "property": "electric field gradients and quadrupole couplings", "method": {"name": "r²SCAN", "program": "dft", "known_error": "These runs use's own PAW data, which differ from the ground state's."}, "notes": ["The gradients are for atoms at rest. Vzz is the tensor's principal value of largest size. A coupling is the size of eQVzz/h, for the isotope's tabulated quadrupole moment Q (Stone, IAEA, INDC(NDS)-0833, 2021).", "Spin–orbit coupling is left out, which can move the gradients at and beside Pt, Au and In. In our tests it moved some heavy elements' by next to nothing, and Bi's in Bi₂Se₃ by over half.", "We haven't compared a gradient at Pt with measurement, so the known error doesn't cover it."], "caution": "Some of these results are doubtful; see the notes after them.", "values": {"sites": {"Pt": {"Vzz_1e21_V_per_m2": 8.74, "asymmetry": 0.66}, "Au": {"Vzz_1e21_V_per_m2": 22.8, "asymmetry": 0.0, "Vzz_axis": "along c", "isotope": "197Au", "quadrupole_coupling_size_MHz": 301, "highest_NQR_line_MHz": 150}, "In": {"Vzz_1e21_V_per_m2": 11.7, "asymmetry": 0.6, "isotope": "115In", "quadrupole_coupling_size_MHz": 219, "highest_NQR_line_MHz": 35.5}}}, "structure": {"cell": {"a": 7.34, "c": 3.444}, "sites": [["Pt", "4g", 0.1404, 0.6404, 0], ["Au", "2a", 0, 0, 0], ["In", "4h", 0.34, 0.84, 0.5]], "relaxed_in": "r²SCAN", "starting_structure": "a calculated one from the Alexandria database"}, "ground_state": {"method": "r²SCAN", "program": "dft", "energy_above_hull_meV_per_atom": 69, "magnetic_order": "none"}, "notes_on_the_results": {"notes": ["By Löwdin's projections in the DFT code, Au's d orbitals hold 9.72 electrons, and dxy + dx²−y² − (dxz + dyz)/2 − dz² is −0.07, with z along the axis of Vzz. These counts move charge from anions to cations, so they compare only between sites with like neighbours, and to about 0.03 electron. A positive imbalance makes Vzz more positive, but uneven p orbitals, which aren't counted, often outweigh it.", "The gradient at Pt is what is left of large parts that cancel.", "The gradient at Au is less sure than the known error says. Those of linear gold(I) were 11 to 38% too small, and those of square-planar gold(III) up to 1.9 mm/s off, most of all where the measured one is near zero.", "At Pt and In, a coarser mesh of k-points may change the gradient by up to a quarter, or by 0.04 × 10²¹ V/m² where it is small."]}, "run_times": {"this_property": ["r²SCAN single point with electric field gradients (10 atoms, 2,048 k-points): 4.2 min on 4 vCPUs (Intel Xeon).", "r²SCAN single point with electric field gradients on a coarser k-mesh as a check (10 atoms, 936 k-points): 25 s on 4 vCPUs (Intel Xeon).", "r²SCAN single point (10 atoms, 450 k-points): 28 s on 4 vCPUs (AMD EPYC).", "Together these used 20 vCPU-minutes."]}}